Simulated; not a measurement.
{"formula": "Zr2AuZn6", "space_group": "P-3m1", "property": "optical response and colour of a metal", "method": {"name": "r²SCAN", "program": "dft", "known_error": "In our tests on 21 metals, its reflectance near 633 nm missed the measured one by 4 percentage points in the median, but by 19 to 28 in copper, TiN and AuAl₂, and in an earlier test by 38 in VN."}, "notes": ["The spectrum is that of independent particles, without local fields or spin–orbit coupling. The free electrons' damping isn't calculated, but taken as 0.1 eV. The transitions between bands are smeared by 0.1 eV, and their lifetimes, which would smooth peaks and dips, are left out.", "A reflectance is a flat surface's at normal incidence, and the colour is that of its mirror reflection in daylight. They and ε are means over polarisations. The film is free-standing and has that mean ε, and the sunlight is AM1.5G. The sphere is far smaller than the wavelength, and a value for a range is a mean over photon energy.", "The lowest plasmon is taken as the first energy at which ε₁ rises through zero with an ε₂ under 2, or under 5 if that zero is sharp. The strongest peak of energy loss can lie far higher. Over 8 eV ε₁ often grazes zero, so the plasmon can be many eV wide, and another zero could have counted. Its energy hasn't been tested against measurement."], "values": {"unscreened_plasma_energy_of_free_electrons_eV": 4.13, "polarisation_of_plasmon_and_onset": "none, as they are those of the mean ε", "lowest_plasmon_eV": 13.77, "interband_onset_eV": null, "reflectance_percent": {"450 nm": 50, "550 nm": 52, "633 nm": 56, "650 nm": 56}, "permittivity_at_633_nm": {"ε1": -3.2, "ε2": 19}, "interband_ε2": {"0.5 eV": 85, "0.75 eV": 62, "1 eV": 41, "1.25 eV": 30, "1.5 eV": 22, "2 eV": 18, "3 eV": 14, "5 eV": 9.5}, "plasmonic_quality_−ε1/ε2_at_633_nm": 0.17, "colour_CIELAB": {"L*": 78, "a*": 3, "b*": 3, "C*": 4}, "sunlight_absorbed_by_an_opaque_piece_percent": 39, "daylight_through_a_10_nm_film_percent": 27, "width_of_hyperbolic_range_eV": 0.0, "absorption_of_a_small_sphere_in_water_um2_per_um3": {"400 to 700 nm": 16, "700 to 1350 nm": 5.3}, "mean_interband_ε2_from_800_to_2500_nm": 45}, "structure": {"cell": {"a": 5.49, "c": 5.625}, "sites": [["Zr", "2d", "1/3", "2/3", 0.1346], ["Au", "1a", 0, 0, 0], ["Zn", "6i", 0.1806, 0.8194, 0.6653]], "relaxed_in": "r²SCAN", "starting_structure": "a calculated one from the Alexandria database"}, "ground_state": {"method": "r²SCAN", "program": "dft", "energy_above_hull_meV_per_atom": 60, "magnetic_order": "none"}, "notes_on_the_results": {"notes": ["The free electrons' plasma energy is 4.13 eV (4.1 across c and 4.2 along c). The mean ε₁ first rises through zero at 2.44 eV, but with an ε₂ of 15 that is too damped to count as a plasmon. The lowest zero that is sharp, or has little loss, is the plasmon at 13.77 eV.", "The mean ε₂ of the transitions between bands is already over 1 at 0.3 eV, the lowest energy that is looked at, so no onset is given. A clear window, in which it stays under 1 just above the plasmon, is looked for only where the plasmon lies under 5 eV.", "At 633 nm, depending on the polarisation, it reflects 54% across c and 60% along c, a contrast of 7 points by the unrounded values.", "The absorption of a small sphere of it in water has no strong, clear peak between 0.5 and 5 eV, but rises to 55 μm² per μm³ by 5 eV. The sphere's plasmon needs ε₁ near −3.5 and a small ε₂.", "From 2.44 eV to 3.48 eV, ε₁ is negative for one polarisation and positive for another. But to count as hyperbolic it has to be larger in size than ε₂ in both, and no such range is 0.05 eV wide. Within that stretch it comes nearest at 3.12 eV, where ε is −2.9 + 13i across c and 4.3 + 15i along c."]}, "run_times": {"this_property": ["r²SCAN single point with independent-particle optics (9 atoms, 486 k-points, 115 bands, k·p interpolation between the k-points): 69 s on 4 vCPUs (AMD EPYC)."]}}